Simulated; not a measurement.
{"material": "amorphous Sc₂O₃", "defect": "Sn in place of Sc", "method": "These results are calculated by density functional theory, in the hybrid HSE06 unless a key names another functional. The film is modelled by 6 periodic cells, with no surface, which were chosen from 11 for a low energy and a wide gap. First the learned potential PET-MAD-S 1.6 quenched them from the melt at about 300 K/ps, with springs to keep hot anions from pairing. r²SCAN then aged each by keeping whichever of over 100 local disturbances lowered it, and r²SCAN+rVV10 relaxed it to zero stress. Plain r²SCAN then relaxed its atoms once more. Each site is a random Sc atom of a cell. The film only relaxes about the defect, and isn't melted or annealed with it, so an impurity that was there during growth may be bonded otherwise. Our plane-wave PAW DFT code relaxed each charge at fixed volume and spin, first in r²SCAN (500 eV) from distorted starts and from the neighbouring charges' structures, and then in HSE06 (450 eV) from the best of those, at Γ. Spin–orbit coupling and zero-point motion are left out. Charged cells have Kumagai and Oba's correction, and vertical levels that of Gake et al., both in our own code, with the film's dielectric constants from perturbation theory in r²SCAN, at Γ in one to three of its cells.", "known_error": "In our tests, mostly on vacancies, H and main-group guests in oxides and nitrides, a site's thermodynamic level in HSE06 moved by 0.05 eV in VASP at the same structures (root mean square), by 0.2 in a cell four times as large, and by 0.2 with 60% more starts, which moved a mean of six sites by 0.1. Most hardly moved, and a few by 1 eV or more. Those starts moved HSE06's vertical levels by 0.4 eV, and formation energies in both HSE06 and r²SCAN by 0.2, apart from two sites in Si₃N₄. Where we compared them, HSE06's gaps of such cells lay from about 1.5 eV under measured ones (SiO₂ and AlN) to about 1 over (Nb₂O₅), so whether a level near an edge is in a real film's gap isn't settled.", "check_against_measurements": "In HSE06, eleven vertical levels in amorphous oxides were 0.9 eV from measured absorption, photoemission and detrapping energies (root mean square), which misses our bar of 0.6, though an absorption also has the attraction that these leave out. The error in a change was 1.2 eV, against 2.1 for predicting none. HSE06's thermodynamic levels in two silicate glasses failed against redox potentials in melts: under 80% of pairs were in order, and changes were worse than predicting none. A melt compensates each charge and these cells don't, and the errors follow the defect's charge, by about 1 eV for each unit.", "definitions": "A level is the Fermi level at which two relaxed charges are equal in energy, whatever barrier lies between them. A vertical level keeps the atoms of its first charge, and has no attraction between electron and hole. Each method's edges are its own highest filled and lowest empty levels of the same cell with nothing added. They can be tail states, and they and the film's own traps can lie on the miscoordinated atoms that a fast quench leaves. U is the level at which a charge gains an electron less that at which it loses one. It is given only at sites where every carrier is on or beside the defect, and the spin on the Sn changes in both steps with no bond between anions made or broken, so its mean needn't be the difference of the mean levels. A carrier counts as spread if under about half of it lies in a sphere of 15 atoms' volume. So small a cell can't hold a shallow, hydrogen-like state. A state with no unpaired electron is spin-restricted. Each method has its own state of each charge, which is the lowest that it found, except that one with a spread carrier has to be 0.7 eV lower to count, and one with a carrier trapped elsewhere 0.5 eV. Charges that weren't tried can be lower, as the film itself can trap further carriers. A bond is any contact within 0.45 Å of the covalent radii's sum that no third atom bridges at over 80°. Formation energies have the Fermi level at the method's own valence edge, and exchange atoms with grey Sn and hcp Sc. They leave out what the glass itself gained, where undoing the defect shows a gain. If the Sn held all the change, its formal valence would be the charge plus 3. An atom's spin or share is that in its Voronoi cell.", "charges_tried": ["+1", "0", "−1"], "site": "2 of 6", "place_angstrom": [1.17, 5.24, 7.44], "bonds_of_the_Sc_that_was_there_in_r2scan": "O at 2.05, O at 2.08, O at 2.10, O at 2.13, O at 2.16, O at 2.17 Å", "the_host_cells_atoms_by_number_of_bonds_in_r2scan": {"O": {"3": 11, "4": 45, "5": 7}, "Sc": {"5": 8, "6": 30, "7": 4}}, "structure_before_relaxing_made_from_the_r2scan_host": {"lattice_angstrom": [[10.679, -0.24, -0.028], [-0.235, 10.701, 0.098], [-0.025, 0.101, 10.913]], "positions_angstrom": {"O1": [5.92, 8.95, 7.25], "O2": [6.5, 0.96, 1.56], "O3": [4.73, 3.15, 10.09], "O4": [3.81, 9.25, 5.46], "O5": [9.81, 4.94, 9.51], "O6": [1.84, 2.61, 9.66], "O7": [7.62, 6.35, 4.8], "O8": [2.94, 4.02, 7.15], "O9": [4.9, 6.62, 2.49], "O10": [10.43, 7.69, 9.77], "O11": [0.27, 3.4, 7.5], "O12": [9.78, 7.19, 1.46], "O13": [8.66, 9.43, 6.65], "O14": [5.4, 3.87, 2.18], "O15": [4.37, 1.11, 4.86], "O16": [0.79, 4.89, 5.34], "O17": [3.0, 8.47, 8.51], "O18": [10.64, 4.6, 1.45], "O19": [6.37, 9.04, 4.39], "O20": [2.04, 5.55, 9.33], "O21": [6.69, 1.15, 6.98], "O22": [1.56, 1.5, 5.84], "O23": [7.28, 8.79, 1.49], "O24": [6.85, 0.42, 9.81], "O25": [7.48, 5.99, 2.14], "O26": [5.34, 8.42, 10.46], "O27": [2.29, 5.14, 2.94], "O28": [6.1, 3.7, 5.0], "O29": [8.24, 4.05, 6.85], "O30": [1.29, 0.36, 8.32], "O31": [7.5, 6.68, 7.44], "O32": [1.8, 9.59, 10.68], "O33": [0.9, 9.57, 5.97], "O34": [9.41, 0.89, 8.47], "O35": [2.54, 3.85, 0.85], "O36": [9.06, 3.63, 4.31], "O37": [9.48, 1.37, 5.72], "O38": [9.7, -0.19, 11.23], "O39": [3.92, 1.31, 7.78], "O40": [8.08, 3.59, 1.12], "O41": [8.03, 8.69, 9.21], "O42": [1.45, 1.08, 0.92], "O43": [2.27, 7.43, 3.95], "O44": [7.36, 2.96, 9.67], "O45": [1.53, 10.26, 3.21], "O46": [9.19, 9.48, 3.32], "O47": [4.82, 6.32, 5.17], "O48": [4.97, 6.29, 7.97], "O49": [2.33, 6.69, 6.5], "O50": [10.19, 6.74, 4.07], "O51": [10.32, 6.41, 6.93], "O52": [7.57, 6.5, 10.36], "O53": [10.01, 2.49, 10.49], "O54": [8.98, 1.26, 2.2], "O55": [6.88, 1.05, 4.25], "O56": [2.14, 6.92, 0.93], "O57": [3.67, 1.61, 2.14], "O58": [4.33, 9.41, 2.17], "O59": [0.57, 2.4, 3.29], "O60": [5.45, 3.69, 7.64], "O61": [4.99, 5.65, 10.79], "O62": [4.11, 0.42, 10.58], "O63": [3.42, 3.53, 4.47], "Sc64": [9.56, 3.13, 2.46], "Sc65": [4.39, 2.8, 6.05], "Sc66": [9.19, 6.71, 8.6], "Sc67": [9.34, 5.32, 5.41], "Sc68": [2.61, 10.26, 1.5], "Sc69": [2.02, 2.23, 7.72], "Sc70": [4.03, 4.77, 8.87], "Sc71": [5.4, 2.01, 3.08], "Sc72": [3.97, 7.75, 6.91], "Sc73": [6.36, 5.16, 6.64], "Sc74": [5.76, 1.93, 8.77], "Sc75": [3.26, 2.12, 0.15], "Sc76": [9.01, 8.55, 0.05], "Sc77": [5.55, 10.08, 0.5], "Sc78": [1.72, 7.7, 9.99], "Sc79": [8.94, 5.42, 0.62], "Sc80": [-0.39, 10.89, 6.84], "Sc81": [2.37, 3.09, 2.8], "Sc82": [7.77, 2.39, 5.55], "Sc83": [7.61, 10.4, 8.22], "Sc84": [6.18, 7.11, 0.94], "Sc85": [0.82, 4.22, 10.56], "Sc86": [7.37, 8.13, 5.98], "Sc87": [0.87, 7.71, 5.48], "Sc88": [8.61, 7.55, 3.05], "Sc89": [3.53, 5.56, 1.33], "Sc90": [5.51, 10.53, 5.68], "Sc91": [6.29, 7.58, 8.94], "Sc92": [2.85, 10.33, 9.07], "Sc93": [9.14, 3.12, 8.57], "Sc94": [0.04, 0.42, 2.34], "Sc95": [6.23, 3.95, 0.29], "Sc96": [0.89, 6.57, 2.48], "Sc97": [4.29, 8.16, 3.73], "Sc98": [7.44, 10.43, 3.02], "Sc99": [6.1, 5.31, 3.58], "Sc100": [2.54, -0.04, 4.89], "Sc101": [2.83, 5.45, 4.86], "Sc102": [0.22, 2.91, 5.29], "Sc103": [8.21, 1.5, 0.21], "Sc104": [0.36, 1.0, 10.06], "Sn105": [1.17, 5.24, 7.44]}}, "gap_in_hse06_ev": 5.66, "gap_in_r2scan_ev": 4.41, "levels": [{"charges": "+1/0", "above_valence_edge_in_hse06_ev": 4.32, "below_conduction_edge_in_hse06_ev": 1.35, "above_valence_edge_in_r2scan_ev": 3.5}, {"charges": "0/−1", "above_valence_edge_in_hse06_ev": 2.87, "below_conduction_edge_in_hse06_ev": 2.79, "above_valence_edge_in_r2scan_ev": 2.14}, {"charges": "+1/−1", "above_valence_edge_in_hse06_ev": 3.6, "below_conduction_edge_in_hse06_ev": 2.07, "above_valence_edge_in_r2scan_ev": 2.82}], "vertical_levels": [{"from_charge": "0", "to_charge": "+1", "above_valence_edge_in_hse06_ev": 2.44, "below_conduction_edge_in_hse06_ev": 3.23}, {"from_charge": "0", "to_charge": "−1", "above_valence_edge_in_hse06_ev": 4.64, "below_conduction_edge_in_hse06_ev": 1.02}, {"from_charge": "−1", "to_charge": "0", "above_valence_edge_in_hse06_ev": 1.53, "below_conduction_edge_in_hse06_ev": 4.14}], "u_by_charge_in_hse06_ev": {"0": -1.45}, "states_in_hse06": [{"charge": "+1", "unpaired_electrons": 0, "lowest_of_the_charges_tried_at_fermi_levels": "below 3.60 eV", "formation_energy_in_r2scan_ev": 3.33, "correction_included_in_hse06_ev": 0.15, "bonds_of_the_added_Sn": "O at 2.02, O at 2.03, O at 2.04, O at 2.08, O at 2.09, O at 2.11 Å", "unpaired_electrons_tried_in_either_method": [0], "starts": {"HSE06": 2, "r²SCAN": 7}, "largest_force_ev_per_angstrom": 0.016}, {"charge": "0", "unpaired_electrons": 1, "carriers": "on or beside the defect", "formation_energy_in_r2scan_ev": 6.82, "bonds_of_the_added_Sn": "O at 2.10, O at 2.14, O at 2.14, O at 2.15, O at 2.28, O at 2.45 Å", "atoms_with_most_spin": [{"atom": "Sn105", "spin": 0.38}, {"atom": "O20", "spin": 0.15, "from_the_added_atom_angstrom": 2.3, "bonds": "Sc at 2.13, Sc at 2.20, Sc at 2.27, Sn at 2.28 Å"}, {"atom": "O51", "spin": 0.12, "from_the_added_atom_angstrom": 2.4, "bonds": "Sc at 2.04, Sc at 2.06, Sc at 2.12, Sn at 2.45 Å"}], "unpaired_electrons_tried_in_either_method": [1], "starts": {"HSE06": 2, "r²SCAN": 11}, "largest_force_ev_per_angstrom": 0.009, "relaxed_positions_of_atoms_that_moved_over_0.15_angstrom": {"O20": [2.2, 5.53, 9.51], "O51": [10.16, 6.63, 6.76]}}, {"charge": "−1", "unpaired_electrons": 0, "carriers": "on or beside the defect", "lowest_of_the_charges_tried_at_fermi_levels": "above 3.60 eV", "formation_energy_in_r2scan_ev": 8.97, "correction_included_in_hse06_ev": -0.04, "bonds_of_the_added_Sn": "O at 2.14, O at 2.15, O at 2.17, O at 2.26 Å", "unpaired_electrons_tried_in_either_method": [0, 2], "starts": {"HSE06": 2, "r²SCAN": 19}, "largest_force_ev_per_angstrom": 0.011, "relaxed_positions_of_atoms_that_moved_over_0.15_angstrom": {"O3": [4.72, 2.99, 10.22], "O5": [9.69, 4.83, 9.62], "O8": [2.95, 4.09, 7.39], "O13": [8.6, 9.57, 6.61], "O14": [5.57, 3.75, 2.35], "O20": [2.46, 5.65, 10.04], "O22": [1.71, 1.64, 5.79], "O27": [2.28, 5.27, 2.84], "O28": [6.12, 3.78, 5.15], "O32": [1.55, 9.63, 10.42], "O33": [0.89, 9.72, 5.88], "O42": [1.47, 0.86, 0.91], "O47": [4.74, 6.47, 5.14], "O49": [2.29, 6.84, 6.41], "O51": [10.01, 6.81, 6.63], "O56": [2.16, 7.42, 1.04], "O57": [3.64, 1.7, 2.28], "O61": [5.12, 5.5, 10.89], "O62": [3.97, 0.22, 10.66], "O63": [3.43, 3.75, 4.58], "Sc66": [9.26, 6.56, 8.51], "Sc68": [2.45, 9.8, 1.36], "Sc70": [4.14, 4.77, 9.05], "Sc75": [3.2, 1.95, 0.3], "Sc81": [2.44, 3.21, 2.9], "Sc87": [0.79, 7.87, 5.4], "Sc89": [3.35, 5.68, 1.08], "Sc95": [6.22, 3.75, 0.44], "Sc101": [2.81, 5.65, 4.77]}}]}